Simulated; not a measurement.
{"formula": "Ba2VO4", "space_group": "P2_1/c", "property": "phonon spectrum", "method": {"name": "harmonic phonons by finite displacements in r²SCAN+U", "program": "The DFT code for the forces and phonopy 4.13 for the interpolation, with our own scripts for the force constants and sums", "known_error": "In our tests of r²SCAN on magnetic insulators, mostly with a U, the highest optical frequency at Γ, without any longitudinal shift, was typically 1% from the measured one and at worst 35% (17 crystals), and the entropy, which lacks the spins' part, up to 22% too low (4)."}, "notes": ["The force constants are from frozen waves at 8 distinct wavevectors, on a superlattice that is at least 12 Å across.", "The LO–TO splitting is from Born charges and ε∞ found by perturbation theory with PBEsol+U, on the crystal as relaxed in PBEsol+U, with a U of 2.4 eV on V, so the longitudinal modes and the highest frequency are less sure than the rest.", "The optical frequencies at Γ are without the shift of the longitudinal modes.", "The sums over the modes are given whether or not the crystal survives to each temperature, and leave out anharmonicity, thermal expansion and the spins' part.", "An instability between the calculated wavevectors could be missed, as could a weak one to a uniform strain.", "The Debye temperature is that of a Debye spectrum with the same mean frequency, and can lie far from the usual one, which rests on the sound waves.", "The dispersion's lines are in the reciprocal axes of the conventional cell, and run from Γ up to the wave that doubles the primitive cell. A point with * is interpolated, which is least sure for the lowest branches, and can make a real mode imaginary. At ζ = 0 the longitudinal modes have their shift for that direction.", "Wavevectors q are in the reciprocal axes of the conventional cell.", "The remaining notes are on the crystal's structure and ground state.", "r²SCAN+U can choose the wrong magnetic order, or give one to a crystal that really has none.", "A U can give moments to a compound with one d electron that really has none, as it does the metal SrVO₃, and VO₂, whose ions really pair."], "caution": "The crystal's structure or ground state is in some doubt; see the notes after the results.", "values": {"has_imaginary_modes": false, "highest_frequency_cm-1": 788, "optical_frequencies_at_gamma_cm-1": [55, 57, 60, 62, 72, 74, 75, 81, 82, 84, 85, 85, 88, 91, 99, 101, 101, 105, 106, 108, 113, 128, 128, 130, 136, 139, 143, 145, 146, 153, 155, 160, 160, 161, 162, 162, 168, 170, 172, 175, 183, 187, 188, 196, 204, 241, 250, 257, 263, 281, 284, 300, 301, 302, 311, 318, 319, 322, 329, 334, 338, 343, 360, 360, 370, 595, 620, 625, 648, 653, 658, 660, 668, 689, 696, 703, 708, 756, 757, 759, 762], "highest_longitudinal_frequency_at_gamma_cm-1": 788, "frequencies_at_zone_boundary_cm-1": {"q = (1/2, 0, 0)": [24, 42, 54, 58, 61, 61, 64, 66, 71, 71, 72, 78, 79, 82, 86, 88, 90, 91, 97, 104, 106, 110, 114, 118, 122, 126, 130, 135, 136, 140, 148, 156, 156, 161, 163, 163, 171, 173, 176, 179, 180, 182, 187, 190, 196, 197, 200, 203, 239, 240, 245, 257, 267, 273, 284, 297, 312, 318, 325, 325, 331, 334, 340, 346, 371, 373, 375, 378, 599, 602, 603, 619, 674, 680, 687, 691, 693, 704, 745, 750, 751, 752, 752, 769], "q = (0, 0, 1/2)": [36, 36, 37, 37, 58, 58, 72, 72, 78, 78, 84, 84, 86, 86, 89, 89, 94, 94, 97, 97, 101, 101, 118, 118, 123, 123, 130, 130, 147, 147, 147, 147, 156, 156, 161, 161, 164, 164, 167, 167, 174, 174, 178, 178, 195, 195, 209, 209, 245, 245, 264, 264, 289, 289, 300, 300, 315, 315, 321, 321, 326, 326, 340, 340, 343, 343, 371, 371, 608, 608, 649, 649, 658, 658, 680, 680, 699, 699, 710, 710, 756, 756, 762, 762], "q = (1/2, 0, 1/2)": [42, 42, 53, 53, 61, 61, 62, 62, 68, 68, 73, 73, 81, 81, 88, 88, 92, 92, 105, 105, 109, 109, 115, 115, 127, 127, 135, 135, 140, 140, 150, 150, 156, 156, 166, 166, 170, 170, 173, 173, 179, 179, 190, 190, 195, 195, 201, 201, 239, 239, 255, 255, 271, 271, 294, 294, 316, 316, 326, 326, 329, 329, 342, 342, 370, 370, 374, 374, 599, 599, 614, 614, 677, 677, 687, 687, 698, 698, 749, 749, 751, 751, 763, 763], "q = (0, 1/2, 0)": [47, 47, 52, 52, 62, 62, 75, 75, 80, 80, 82, 82, 86, 86, 91, 91, 98, 98, 103, 103, 113, 113, 119, 119, 129, 129, 136, 136, 138, 138, 151, 151, 155, 155, 157, 157, 160, 160, 167, 167, 177, 177, 187, 187, 200, 200, 205, 205, 242, 242, 273, 273, 281, 281, 297, 297, 310, 310, 314, 314, 332, 332, 338, 338, 339, 339, 354, 354, 602, 602, 650, 650, 655, 655, 667, 667, 697, 697, 741, 741, 756, 756, 779, 779], "q = (1/2, 1/2, 0)": [48, 48, 57, 57, 65, 65, 68, 68, 73, 73, 81, 81, 89, 89, 94, 94, 96, 96, 108, 108, 110, 110, 124, 124, 125, 125, 137, 137, 146, 146, 153, 153, 153, 153, 162, 162, 167, 167, 173, 173, 183, 183, 184, 184, 199, 199, 207, 207, 245, 245, 251, 251, 274, 274, 291, 291, 317, 317, 319, 319, 325, 325, 334, 334, 354, 354, 367, 367, 607, 607, 612, 612, 672, 672, 687, 687, 721, 721, 740, 740, 756, 756, 760, 760], "q = (1/2, 1/2, 1/2)": [52, 52, 59, 59, 59, 59, 68, 68, 69, 69, 82, 82, 87, 87, 93, 93, 102, 102, 104, 104, 118, 118, 122, 122, 133, 133, 136, 136, 144, 144, 147, 147, 152, 152, 166, 166, 167, 167, 177, 177, 178, 178, 184, 184, 195, 195, 204, 204, 247, 247, 257, 257, 275, 275, 288, 288, 319, 319, 321, 321, 328, 328, 329, 329, 352, 352, 364, 364, 607, 607, 612, 612, 675, 675, 685, 685, 728, 728, 732, 732, 757, 757, 761, 761], "q = (0, 1/2, 1/2)": [58, 58, 58, 58, 62, 62, 63, 63, 83, 83, 83, 83, 92, 92, 92, 92, 97, 97, 101, 101, 116, 116, 121, 121, 127, 127, 130, 130, 141, 141, 153, 153, 155, 155, 158, 158, 159, 159, 168, 168, 177, 177, 186, 186, 199, 199, 199, 199, 247, 247, 272, 272, 281, 281, 305, 305, 307, 307, 313, 313, 332, 332, 336, 336, 345, 345, 345, 345, 611, 611, 648, 648, 656, 656, 661, 661, 706, 706, 735, 735, 756, 756, 773, 773]}, "dispersion_cm-1": {"(ζ, 0, 0)": {"ζ = 0": [0, 0, 0, 55, 57, 60, 61, 72, 74, 75, 81, 82, 84, 85, 85, 88, 91, 99, 101, 102, 105, 106, 108, 118, 128, 128, 130, 139, 140, 143, 145, 153, 155, 156, 160, 160, 162, 162, 168, 170, 172, 175, 183, 187, 187, 196, 204, 225, 241, 250, 257, 264, 281, 289, 300, 301, 306, 311, 319, 319, 322, 334, 338, 343, 343, 360, 360, 370, 595, 622, 625, 648, 658, 660, 668, 689, 694, 703, 708, 756, 756, 757, 760, 762], "ζ = 1/4*": [33, 34, 47, 58, 58, 63, 65, 66, 69, 72, 79, 80, 81, 83, 84, 87, 91, 94, 98, 103, 105, 112, 114, 118, 123, 126, 129, 131, 138, 146, 150, 150, 155, 161, 162, 163, 165, 166, 166, 170, 177, 182, 185, 190, 190, 197, 197, 212, 240, 242, 259, 262, 275, 281, 289, 299, 308, 312, 324, 327, 328, 336, 338, 341, 357, 366, 371, 373, 595, 613, 615, 631, 667, 669, 684, 686, 696, 706, 719, 750, 752, 757, 759, 766], "ζ = 1/2": [24, 42, 54, 58, 61, 61, 64, 66, 71, 71, 72, 78, 79, 82, 86, 88, 90, 91, 97, 104, 106, 110, 114, 118, 122, 126, 130, 135, 136, 140, 148, 156, 156, 161, 163, 163, 171, 173, 176, 179, 180, 182, 187, 190, 196, 197, 200, 203, 239, 240, 245, 257, 267, 273, 284, 297, 312, 318, 325, 325, 331, 334, 340, 346, 371, 373, 375, 378, 599, 602, 603, 619, 674, 680, 687, 691, 693, 704, 745, 750, 751, 752, 752, 769]}, "(0, ζ, 0)": {"ζ = 0": [0, 0, 0, 55, 57, 60, 61, 72, 74, 75, 81, 82, 84, 85, 85, 88, 91, 99, 101, 101, 106, 106, 108, 113, 128, 129, 130, 136, 139, 145, 146, 149, 153, 155, 160, 160, 161, 163, 168, 170, 172, 175, 183, 187, 188, 196, 204, 230, 241, 253, 257, 263, 284, 284, 300, 301, 302, 311, 319, 319, 322, 329, 338, 343, 360, 360, 360, 370, 595, 620, 625, 650, 653, 658, 660, 689, 695, 696, 708, 749, 756, 757, 759, 788], "ζ = 1/4*": [25, 28, 51, 55, 62, 65, 68, 71, 74, 76, 81, 81, 83, 86, 90, 93, 94, 98, 99, 104, 107, 111, 117, 117, 124, 132, 132, 134, 141, 144, 147, 148, 152, 157, 158, 160, 160, 162, 162, 169, 171, 179, 185, 188, 196, 196, 201, 221, 240, 251, 265, 266, 280, 283, 299, 300, 306, 308, 317, 320, 325, 331, 338, 341, 345, 354, 358, 362, 597, 610, 640, 649, 652, 658, 658, 684, 694, 698, 723, 748, 756, 757, 765, 787], "ζ = 1/2": [47, 47, 52, 52, 62, 62, 75, 75, 80, 80, 82, 82, 86, 86, 91, 91, 98, 98, 103, 103, 113, 113, 119, 119, 129, 129, 136, 136, 138, 138, 151, 151, 155, 155, 157, 157, 160, 160, 167, 167, 177, 177, 187, 187, 200, 200, 205, 205, 242, 242, 273, 273, 281, 281, 297, 297, 310, 310, 314, 314, 332, 332, 338, 338, 339, 339, 354, 354, 602, 602, 650, 650, 655, 655, 667, 667, 697, 697, 741, 741, 756, 756, 779, 779]}, "(0, 0, ζ)": {"ζ = 0": [0, 0, 0, 55, 59, 60, 61, 72, 74, 75, 81, 82, 85, 85, 88, 91, 95, 99, 101, 101, 105, 106, 108, 113, 128, 128, 132, 139, 143, 145, 145, 152, 153, 155, 160, 160, 162, 162, 168, 170, 172, 175, 183, 184, 187, 196, 204, 221, 241, 250, 257, 263, 281, 300, 301, 302, 311, 311, 319, 319, 322, 329, 334, 338, 343, 360, 364, 370, 595, 625, 648, 650, 658, 660, 668, 689, 691, 703, 706, 708, 756, 757, 761, 762], "ζ = 1/4*": [19, 20, 34, 49, 50, 66, 66, 67, 75, 82, 82, 83, 83, 85, 89, 91, 95, 97, 98, 101, 103, 104, 111, 115, 123, 129, 131, 133, 145, 146, 147, 151, 154, 157, 159, 161, 163, 164, 167, 169, 173, 176, 179, 184, 189, 199, 201, 217, 241, 249, 260, 264, 283, 297, 300, 301, 313, 316, 316, 321, 324, 328, 335, 340, 343, 352, 368, 371, 598, 620, 649, 650, 657, 659, 673, 685, 695, 702, 708, 709, 756, 756, 761, 762], "ζ = 1/2": [36, 36, 37, 37, 58, 58, 72, 72, 78, 78, 84, 84, 86, 86, 89, 89, 94, 94, 97, 97, 101, 101, 118, 118, 123, 123, 130, 130, 147, 147, 147, 147, 156, 156, 161, 161, 164, 164, 167, 167, 174, 174, 178, 178, 195, 195, 209, 209, 245, 245, 264, 264, 289, 289, 300, 300, 315, 315, 321, 321, 326, 326, 340, 340, 343, 343, 371, 371, 608, 608, 649, 649, 658, 658, 680, 680, 699, 699, 710, 710, 756, 756, 762, 762]}}, "density_of_states": {"bin_width_cm-1": 40, "percent_of_modes": [1, 12, 15, 13, 14, 2, 6, 7, 9, 2, 0, 0, 0, 0, 1, 4, 4, 4, 5, 2]}, "mean_frequency_cm-1": 276, "mean_frequency_by_element_cm-1": {"Ba": 97, "V": 342, "O": 349}, "debye_temperature_of_the_mean_frequency_K": 529, "widest_gap_cm-1": 215, "branch_groups": [{"branches": 48, "range_cm-1": [0, 230], "kinetic_energy_percent": {"Ba": 49, "O": 39, "V": 11}}, {"branches": 20, "range_cm-1": [238, 378], "kinetic_energy_percent": {"O": 83, "V": 15}}, {"branches": 16, "range_cm-1": [593, 788], "kinetic_energy_percent": {"O": 78, "V": 21}}], "zero_point_energy_meV_per_atom": 51.3, "vibrational_free_energy_meV_per_atom": {"50 K": 51, "100 K": 47, "200 K": 32, "298 K": 7, "600 K": -108, "1000 K": -317}, "vibrational_entropy_J_per_K_mol_atoms": {"50 K": 3.3, "100 K": 9.7, "200 K": 20.3, "298 K": 28.1, "600 K": 43.7, "1000 K": 56.0}, "isochoric_heat_capacity_J_per_K_mol_atoms": {"50 K": 6.2, "100 K": 12.4, "200 K": 18.1, "298 K": 20.8, "600 K": 23.6, "1000 K": 24.4}, "isochoric_specific_heat_at_298_K_J_per_g_K": 0.373, "mean_on_site_force_constant_N_per_m": {"Ba": 95, "V": 502, "O": 161}, "rms_displacement_along_one_axis_at_298_K_Å": {"Ba": 0.097, "V": 0.079, "O": 0.121}, "rms_displacement_along_one_axis_at_0_K_Å": {"Ba": 0.039, "V": 0.04, "O": 0.068}, "rms_displacement_by_axis_at_298_K_Å": {"Ba": {"a": 0.104, "b": 0.087, "c": 0.098}, "V": {"a": 0.08, "b": 0.076, "c": 0.082}, "O": {"a": 0.121, "b": 0.114, "c": 0.127}}}, "structure": {"cell": {"a": 6.129, "b": 7.689, "c": 11.644, "beta": 117.86}, "sites": [["Ba", "4e", 0.0265, 0.0043, 0.3029], ["Ba", "4e", 0.3155, 0.6565, 0.5751], ["V", "4e", 0.3401, 0.2193, 0.5816], ["O", "4e", 0.1421, 0.178, 0.1353], ["O", "4e", 0.2468, 0.174, 0.9268], ["O", "4e", 0.2904, 0.5078, 0.0824], ["O", "4e", 0.3358, 0.7406, 0.3314]], "relaxed_in": "r²SCAN+U (U = 1 eV on V)", "starting_structure": "a calculated one from the Materials Project"}, "ground_state": {"method": "r²SCAN+U", "program": "dft", "energy_above_hull_meV_per_atom": 0, "magnetic_order": "ferromagnetic", "kind_of_order_is_decided_in_this_method": false}, "notes_on_the_results": {"notes": ["The zone's boundary is listed only where a wave doubles the cell. The softest mode there has 66% of its kinetic energy on Ba and 33% on O. O moves furthest.", "The forces are those of its calculated ferromagnetic order at 0 K.", "The remaining notes are on the crystal's structure and ground state.", "The lowest calculated mixture of competing phases rests on the fitted energy of V, with which that metal's compounds are usually off by 0.1 eV for each of its atoms, and seldom by over 0.3. Alloys and other metal-rich compounds of V are left out in r²SCAN+U, and one of them might lower the mixture.", "The magnetic order is undecided, since the lowest states are too close to rank with confidence.", "The gap depends on the order: in r²SCAN+U and on the same k-points, another state, with opposed spins and no net moment, has a gap that is 0.11 eV wider."]}, "run_times": {"this_property": ["r²SCAN+U single point, 190 runs (spin-polarised): from 31 s (28 atoms, 64 k-points) to 6.9 min (56 atoms, 32 k-points) on 16 vCPUs, summing to 7.0 h.", "PBEsol+U single point, 2 runs (28 atoms, 24 k-points, spin-polarised): 25 to 28 s each on 4 vCPUs (AMD EPYC).", "PBEsol+U single point (28 atoms, 90 k-points, spin-polarised): 20 s on 16 vCPUs (AMD EPYC).", "PBEsol+U search for the lowest filling of the orbitals (28 atoms, 6 k-points, spin-polarised, light settings): 3.3 min on 4 vCPUs (AMD EPYC).", "PBEsol+U relaxation (28 atoms, 24 k-points, spin-polarised, 7 steps): 27 s on 16 vCPUs (AMD EPYC).", "PBEsol+U single point with band energies, 3 runs (28 atoms, 90 k-points, spin-polarised): from 23 s (bands at 10 k-points) to 50 s (bands at 75 k-points) on 16 vCPUs, summing to 1.8 min.", "PBEsol+U DFPT permittivity and Born charges with their ground state (28 atoms, 48 k-points, 192-point k-mesh for the field's response in a reduced basis, spin-polarised): 9.9 min on 16 vCPUs (AMD EPYC).", "phonopy, phonon spectrum and thermal properties from given force constants (28 atoms): 8 s on 4 vCPUs (AMD EPYC).", "phonopy, phonon density of states from given force constants (28 atoms): 3 s on 4 vCPUs (AMD EPYC).", "phonopy, phonon dispersion from given force constants (28 atoms): 2 s on 4 vCPUs (AMD EPYC).", "Together these used 116 vCPU-hours."]}}